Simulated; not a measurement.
{"formula": "Mg16HfAl12", "space_group": "R3m", "property": "plasma frequency and Fermi velocity", "method": {"name": "r²SCAN", "program": "The DFT code and BoltzTraP2 26.3.1", "known_error": "In our tests on 28 metals, its plasma frequencies missed the measured ones by 13% in the median and were mostly too high, most of all in the magnets Fe and FeSn, at 1.7 and 2.6 times the measured."}, "notes": ["BoltzTraP2 interpolated the bands from 2290 irreducible k-points. The sums over the Fermi surface are at 300 K, without spin–orbit coupling. The plasma frequency is Drude's, unscreened. All electrons are taken to have one mean free path λ, which isn't calculated. Correlations that make electrons heavier are left out."], "values": {"plasma_frequency_eV": 3.39, "rms_fermi_velocity_1e5_m_per_s": 4.86, "resistivity_times_mean_free_path_1e-16_ohm_m2": 23.4, "lowest_plasma_frequency_eV": 3.32, "highest_plasma_frequency_eV": 3.43, "resistivity_times_mean_free_path_along_best_axis_1e-16_ohm_m2": 22.7, "resistivity_times_mean_free_path_along_worst_axis_1e-16_ohm_m2": 25.0}, "structure": {"cell": {"a": 14.928, "c": 8.777}, "sites": [["Mg", "3a", 0, 0, 0], ["Mg", "9b", 0.1085, 0.8915, 0.4929], ["Mg", "9b", 0.1132, 0.8868, 0.8796], ["Mg", "9b", 0.1989, 0.8011, 0.1141], ["Mg", "18c", 0.0326, 0.3604, 0.3587], ["Hf", "3a", 0, 0, 0.3667], ["Al", "9b", 0.2122, 0.7878, 0.5946], ["Al", "9b", 0.2729, 0.7271, 0.3482], ["Al", "18c", 0.0013, 0.1794, 0.1852]], "relaxed_in": "r²SCAN", "starting_structure": "a calculated one from the Materials Project"}, "ground_state": {"method": "r²SCAN", "program": "dft", "energy_above_hull_meV_per_atom": 39, "magnetic_order": "none"}, "notes_on_the_results": {"notes": ["The plasma frequency is 3.43 eV in the ab plane and 3.32 along c, with a root mean square of 3.39. On their own k-mesh, these sums have 0.36 states per eV and atom at the Fermi level.", "The resistivity times λ is 22.7 × 10⁻¹⁶ Ω m² in the ab plane and 25.0 along c, with a harmonic mean of 23.4."]}, "run_times": {"this_property": ["r²SCAN single point with band energies, 12 runs (29 atoms, 5×5×5 k-mesh): from 18 s (bands at 52 k-points) to 7.1 min (bands at 1,145 k-points) on 16 vCPUs, summing to 31 min.", "BoltzTraP2, band interpolation and Boltzmann transport, 6 runs (29 atoms, 12 bands): from 4 s (26 irreducible k-points) to 59 s (2,290 irreducible k-points) on 4 vCPUs (AMD EPYC), summing to 92 s.", "Together these used 8.4 vCPU-hours."]}}